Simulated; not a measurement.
{"title": "Dissociative adsorption, on bare Au(111): W(CO)₆ dissociates at its bond to CO", "sort": "dissociative adsorption", "process": "Steps of this sort occur in chemical vapour and atomic layer deposition. These molecules and this surface are one of many combinations that were calculated for comparison, and need not be a working process.", "equation": "W(CO)₆ → W(CO)₅* + CO*", "notation": "A star marks what is bound to the surface. CO is carbonyl.", "surface": "bare Au(111)", "molecules": ["W(CO)₆, hexacarbonyltungsten"], "series": [{"series": "on several surfaces: W(CO)₆ dissociates at its bond to CO", "what_changes": "the surface", "here": "bare Au(111)"}, {"series": "on bare Au(111): WL₆ dissociates at its bond to L", "what_changes": "the ligand L", "here": "CO"}], "method": {"slab": "The slab was cut from the bulk crystal, with 4 atomic layers. The lowest 2 are held at the bulk's places. The cell has r²SCAN+rVV10's own lattice constants. The slab lacks the real face's herringbone reconstruction. For this record DFT relaxed all but the 32 held atoms of the slab's 64 (Au₆₄), in a periodic cell of 11.60 by 11.60 Å at 120° (1.16 nm²) that is 27.5 Å high.", "dft": "Plane-wave PAW DFT in our DFT code, with a cutoff of 540 eV (around which the plane waves fade out), a 4×4 mesh of k-points shifted from Γ by 0.5 and 0.5 of a step, Gaussian smearing of 0.2 eV and a dipole correction. Each gas is one molecule in a box, at the same cutoff. Structures were converged on r²SCAN+rVV10's own forces, to 0.03 eV/Å unless a doubt says otherwise, by our optimiser, in which a learned potential only chooses the next point. Each energy is then a single point with a search for lower electronic states, magnetic ones included. The values in rev-vdW-DF2 and RPBE are such single points on r²SCAN+rVV10's structures, and not those methods' own minima or saddles. RPBE has no dispersion term, so can put a state that dispersion binds, as it does a large adsorbed molecule, far too high.", "search": "Paths were searched with the potential PET-MAD (PET-MAD-S 1.6, learned from r²SCAN without spin), with D3(BJ) added. From 6 choices of reacting atoms it relaxed 199 poses with the bonds half made, tried to climb from 32 of them to saddles, and drove the bonds from 20 other starts, and found 16 paths, repeats included. The choices were of these sorts: over one Au atom; with the molecule's W brought to an Au atom bonded to nine Au, and its C to an Au atom bonded to nine Au; with only the ligand brought to an Au atom bonded to nine Au. A second learned potential made 156 further searches for saddles and relaxed 200 poses of the adsorbed gas. 6 of the lowest paths were then tried in DFT. The record gives one that runs downhill from the gas if there is one, and otherwise the lowest, preferring those without side reactions. Each saddle has a negative curvature in DFT, and was followed down on both sides. A lower path, or another reaction altogether, may exist. Any barrier between the gas and the path's start wasn't searched for in DFT.", "zero_point_terms": "They are harmonic, from the vibrations of 15 atoms at and around the reacting bonds, with all the others held. Each is for r²SCAN+rVV10's own states, and needn't suit a method whose value is between others.", "warnings": "The optimiser's points go through the program's interface for dynamics, which can warn of a trajectory's energy whenever the search jumps to an unrelated structure. A real change of electronic state at a given structure shows against its single point, and is then listed as a doubt."}, "known_errors": ["This sort of step missed our check against measurements. Against 10 barriers from the gas to the dissociation of H₂, CH₄ and NH₃ on elemental metals, derived from experiments, r²SCAN+rVV10 was off by 0.34 eV on average (55% of their mean size), and too low in 9. Of 24 differences over 0.3 eV between those cases, r²SCAN+rVV10 had the right sign in 24, and was off by 0.26 eV (35%) on average. Most of the references are for a rigid face, where ours relaxes. That of H₂ on Ru is on the way in from the gas, where ours is a later saddle. No precursor was checked.", "In 97 random steps of this kind, searched with one potential, a second search with twice the tries found a path more than 0.1 eV lower, or one with no barrier, in 16, where barriers averaged 0.9 eV. Three slower ones hadn't ended, and neither search can find a mechanism that wasn't among its routes.", "On our structures, mostly of non-metals, VASP's single points repeated 133 of r²SCAN+rVV10's barriers to 0.008 eV on average (1% of their mean size), and 159 reaction energies to 0.012 eV (1%). A finer k-mesh moved such values by under 0.01 eV on average (under 1%), and by 0.17 eV at most.", "Energies are electronic ones, extrapolated to no smearing, with no zero-point, thermal or entropy terms and no spin–orbit coupling. They hold for this slab and coverage, and the slab's size wasn't varied for this case."], "doubts": ["Some of these results are doubtful; see the notes after them."], "reacting_bonds": {"site_and_mechanism": "with the molecule's W brought to an Au atom bonded to nine Au, and its C to an Au atom bonded to nine Au", "bonds_to_break": ["W65–C66"], "pairs_that_the_search_drew_together": ["W65–Au64", "C66–Au63"]}, "outcome": "Two saddles were found on the path.", "values": [{"quantity": "barrier", "definition": "The energy of saddle 2 less that of intermediate 1. It's the path's largest rise from a minimum to a later saddle.", "eV": {"r²SCAN+rVV10": 0.64, "rev-vdW-DF2": 0.82, "RPBE": 1.88}, "agreement": "The slab's 2 methods with dispersion span 0.18 eV, or 28% of r²SCAN+rVV10's value.", "zero_point_term_to_add_eV": {"r²SCAN+rVV10": -0.03}}, {"quantity": "saddle's energy from the gas", "definition": "The energy of saddle 2 less that of the reactants apart. It's negative where the saddle lies below the gas's level.", "eV": {"r²SCAN+rVV10": 0.13, "rev-vdW-DF2": 0.51, "RPBE": 2.27}, "agreement": "The slab's 2 methods with dispersion agree on the sign, and span 0.38 eV, or 292% of r²SCAN+rVV10's value. RPBE, without dispersion, has the same sign as r²SCAN+rVV10.", "zero_point_term_to_add_eV": {"r²SCAN+rVV10": -0.02}}, {"quantity": "reverse barrier", "definition": "The energy of saddle 2 less that of the path's end. It's the largest such rise on the way back from the path's end.", "eV": {"r²SCAN+rVV10": 0.97, "rev-vdW-DF2": 0.84, "RPBE": 0.64}, "agreement": "The slab's 2 methods with dispersion span 0.13 eV, or 13% of r²SCAN+rVV10's value.", "zero_point_term_to_add_eV": {"r²SCAN+rVV10": 0.01}}, {"quantity": "largest rise", "definition": "Each method's own largest rise from one state to a later one, between the reactants and the products, among the states that it calculated. In r²SCAN+rVV10 it's from intermediate 1 to saddle 2.", "eV": {"r²SCAN+rVV10": 0.64, "rev-vdW-DF2": 0.82, "RPBE": 2.27}, "agreement": "The slab's 2 methods with dispersion span 0.18 eV, or 28% of r²SCAN+rVV10's value.", "zero_point_term_to_add_eV": {"r²SCAN+rVV10": -0.03}}, {"quantity": "adsorption energy", "definition": "The energy of intermediate 1 less that of the reactants apart. It's negative where the gas binds, before it reacts. Only places near the reacting sites were searched.", "eV": {"r²SCAN+rVV10": -0.52, "rev-vdW-DF2": -0.31, "RPBE": 0.39}, "agreement": "The slab's 2 methods with dispersion agree on the sign, and span 0.21 eV, or 40% of r²SCAN+rVV10's value. RPBE, without dispersion, has the opposite sign to r²SCAN+rVV10.", "zero_point_term_to_add_eV": {"r²SCAN+rVV10": 0.01}}, {"quantity": "reaction energy", "definition": "The energy of the path's end less that of the reactants apart. It's negative where the step releases energy. The product is the minimum in which this path ends, and may not be the lowest.", "eV": {"r²SCAN+rVV10": -0.85, "rev-vdW-DF2": -0.33, "RPBE": 1.63}, "agreement": "The slab's 2 methods with dispersion agree on the sign, and span 0.52 eV, or 61% of r²SCAN+rVV10's value. RPBE, without dispersion, has the opposite sign to r²SCAN+rVV10.", "zero_point_term_to_add_eV": {"r²SCAN+rVV10": -0.03}}, {"quantity": "reaction energy to the lowest product found", "definition": "The same equation's energy, to the lowest product of a separate search over sites and conformers, which a learned potential proposed and DFT relaxed. No path to that product was calculated. This case's series take this value. Its route or site, before it relaxed: over one Au atom. In it W65 is bonded to C76, C72, C70, C74, C68, Au59, Au58 and Au63; C66 is bonded to O67 and Au61.", "eV": {"r²SCAN+rVV10": -0.93, "rev-vdW-DF2": -0.42, "RPBE": 1.46}, "agreement": "The slab's 2 methods with dispersion agree on the sign, and span 0.51 eV, or 55% of r²SCAN+rVV10's value. RPBE, without dispersion, has the opposite sign to r²SCAN+rVV10."}], "rate_constants": {"about": "log₁₀ of rates in s⁻¹ over one saddle at one site, by harmonic transition-state theory. Each takes its method's energies, and r²SCAN+rVV10's quantum vibrations of the atoms that the zero-point terms cover, with those under 50 cm⁻¹ raised to that. The spread is that of the methods with dispersion. It isn't the whole error, since tunnelling, other paths, anharmonic motion and the other atoms' entropy are left out. None is given where a barrier is too low for the theory, or from a molecule that the method binds by under 3kT. They haven't been checked against measurements, and aren't rates of growth or etching.", "tables": [{"of": "From the gas over saddle 2. It's for a free site and an ideal gas at 1 Torr, and holds while adsorbed molecules mostly desorb again. None is given where they would mostly fill the site.", "rates": [{"celsius": 100, "log10_per_second": {"r²SCAN+rVV10": -2.1, "rev-vdW-DF2": -7.3, "RPBE": -31.0}, "spread_in_decades": 5.2}, {"celsius": 200, "log10_per_second": {"r²SCAN+rVV10": -1.6, "rev-vdW-DF2": -5.7, "RPBE": -24.4}, "spread_in_decades": 4.1}, {"celsius": 300, "log10_per_second": {"r²SCAN+rVV10": -1.2, "rev-vdW-DF2": -4.6, "RPBE": -20.1}, "spread_in_decades": 3.4}, {"celsius": 400, "log10_per_second": {"r²SCAN+rVV10": -1.0, "rev-vdW-DF2": -3.9, "RPBE": -17.0}, "spread_in_decades": 2.9}]}, {"of": "From intermediate 1 over saddle 2. The molecule can desorb instead, so this doesn't rank gases by how readily they react.", "rates": [{"celsius": 100, "log10_per_second": {"r²SCAN+rVV10": 3.6, "rev-vdW-DF2": 1.1, "RPBE": null}, "spread_in_decades": 2.5}, {"celsius": 200, "log10_per_second": {"r²SCAN+rVV10": 5.3, "rev-vdW-DF2": 3.4, "RPBE": null}, "spread_in_decades": 1.9}, {"celsius": 300, "log10_per_second": {"r²SCAN+rVV10": 6.5, "rev-vdW-DF2": 4.9, "RPBE": null}, "spread_in_decades": 1.6}, {"celsius": 400, "log10_per_second": {"r²SCAN+rVV10": 7.3, "rev-vdW-DF2": 5.9, "RPBE": null}, "spread_in_decades": 1.4}]}, {"of": "Backwards from the path's end over saddle 2.", "rates": [{"celsius": 100, "log10_per_second": {"r²SCAN+rVV10": -1.2, "rev-vdW-DF2": 0.7, "RPBE": 3.3}, "spread_in_decades": 1.9}, {"celsius": 200, "log10_per_second": {"r²SCAN+rVV10": 1.6, "rev-vdW-DF2": 3.0, "RPBE": 5.1}, "spread_in_decades": 1.4}, {"celsius": 300, "log10_per_second": {"r²SCAN+rVV10": 3.4, "rev-vdW-DF2": 4.6, "RPBE": 6.3}, "spread_in_decades": 1.2}, {"celsius": 400, "log10_per_second": {"r²SCAN+rVV10": 4.7, "rev-vdW-DF2": 5.7, "RPBE": 7.2}, "spread_in_decades": 1.0}]}]}, "notes": ["Where two minima follow each other on the path, the saddle between them wasn't located. They can differ in conformation or in bonding."], "states": {"about": "All of these are r²SCAN+rVV10's, unless a key names another method. An atom's number is its place in the cell, and a bonded neighbour is any atom within about 1.3 times the sum of the covalent radii, which at a saddle can be a mere contact. Energies count from the surface before the step, with any arriving gas far away. An imaginary wavenumber is from DFT's curvature along a direction that the optimiser's model gave, so its size is a lower limit. Stiff vibrations are the harmonic ones above 1300 cm⁻¹, of the atoms around the reacting bonds alone. Where a molecule has no bound empty level, its LUMO is a state of its box. A d band's centre is taken from 10 eV below the Fermi level to 5 eV above. The dipole is the whole cell's, and is positive where its positive end is on top.", "in_order": [{"state": "the surface before the step", "is": "a minimum", "bonded_neighbours_Å": {"Au63": "9 Au at 2.90 to 2.92", "Au64": "9 Au at 2.90 to 2.92"}, "bader_charges_e": {"Au63": -0.03, "Au64": -0.03}, "work_function_eV": 5.26, "d_band_centres_from_the_fermi_level_eV": {"Au63": -3.68, "Au64": -3.67}, "dipole_e_Å": -0.01}, {"state": "the arriving gas", "is": "a molecule of WC₆O₆", "lengths_Å": {"W65–C66": 2.05}, "stiff_vibrations_per_cm": [2039, 2039, 2040, 2065, 2066, 2168], "bonded_neighbours_Å": {"W65": "C76 2.05, C68 2.05, C72 2.05, C70 2.05, C74 2.05, C66 2.05", "C66": "O67 1.14, W65 2.05"}, "bader_charges_e": {"W65": 1.63, "C66": 0.9}, "homo_lumo_gap_eV": {"r²SCAN+rVV10": 3.86}}, {"state": "the path's start", "is": "a minimum", "energy_eV": -0.51, "lengths_Å": {"W65–C66": 2.05, "W65–Au64": 4.98, "C66–Au63": 5.94}}, {"state": "intermediate 1", "is": "a minimum", "energy_eV": -0.52, "lengths_Å": {"W65–C66": 2.05, "W65–Au64": 5.33, "C66–Au63": 3.89}, "stiff_vibrations_per_cm": [2017, 2018, 2045, 2059, 2060, 2161], "bonded_neighbours_Å": {"Au63": "9 Au at 2.90 to 2.93", "Au64": "9 Au at 2.89 to 2.92", "W65": "C72 2.05, C68 2.05, C66 2.05, C70 2.05, C76 2.05, C74 2.05", "C66": "O67 1.14, W65 2.05"}, "bader_charges_e": {"Au63": -0.05, "Au64": -0.03, "W65": 1.63, "C66": 0.89, "sum over the atoms from the gas": -0.05}, "work_function_eV": 5.08, "dipole_e_Å": 0.11}, {"state": "saddle 1", "is": "a saddle", "energy_eV": -0.1, "lengths_Å": {"W65–C66": 2.12, "W65–Au64": 3.7, "C66–Au63": 2.55}, "imaginary_wavenumber_per_cm": 30, "stiff_vibrations_per_cm": [1944, 1954, 2035, 2038, 2062, 2127], "bonded_neighbours_Å": {"Au63": "9 Au at 2.84 to 2.99", "Au64": "9 Au at 2.84 to 2.98", "W65": "C68 2.01, C70 2.01, C76 2.05, C72 2.05, C66 2.12, C74 2.12", "C66": "O67 1.15, W65 2.12"}, "bader_charges_e": {"Au63": -0.01, "Au64": -0.01, "W65": 1.65, "C66": 0.86, "sum over the atoms from the gas": 0.01}, "work_function_eV": 4.94, "dipole_e_Å": 0.21}, {"state": "intermediate 2", "is": "a minimum", "energy_eV": -0.15, "lengths_Å": {"W65–C66": 2.16, "W65–Au64": 3.29, "C66–Au63": 2.26}, "other_bonds_since_the_reactants": "Au64–C74 formed"}, {"state": "intermediate 3", "is": "a minimum", "energy_eV": 0.0, "lengths_Å": {"W65–C66": 2.19, "W65–Au64": 3.27, "C66–Au63": 2.15}, "other_bonds_since_the_reactants": "Au59–C72, Au63–W65 and Au64–C74 formed"}, {"state": "saddle 2", "is": "a saddle", "energy_eV": 0.13, "lengths_Å": {"W65–C66": 2.65, "W65–Au64": 3.09, "C66–Au63": 2.05}, "imaginary_wavenumber_per_cm": 105, "stiff_vibrations_per_cm": [1933, 1990, 1995, 2028, 2042, 2106], "bonded_neighbours_Å": {"Au63": "C66 2.05, 9 Au at 2.88 to 2.96", "Au64": "9 Au at 2.90 to 3.01, W65 3.09", "W65": "C70 1.96, C68 2.05, C76 2.05, C72 2.06, C74 2.06, C66 2.65, Au64 3.09, Au59 3.10", "C66": "O67 1.15, Au63 2.05, W65 2.65"}, "bader_charges_e": {"Au63": 0.08, "Au64": -0.1, "W65": 1.61, "C66": 0.99, "sum over the atoms from the gas": 0.07}, "work_function_eV": 5.22, "dipole_e_Å": 0.03, "other_bonds_since_the_reactants": "Au59–W65 formed"}, {"state": "the path's end", "is": "a minimum", "energy_eV": -0.85, "lengths_Å": {"W65–C66": 4.14, "W65–Au64": 2.98, "C66–Au63": 2.03}, "stiff_vibrations_per_cm": [1960, 1966, 2019, 2028, 2084, 2125], "bonded_neighbours_Å": {"Au63": "C66 2.03, 9 Au at 2.89 to 3.01", "Au64": "9 Au at 2.85 to 3.01, W65 2.98", "W65": "C70 1.98, C74 2.05, C72 2.05, C76 2.06, C68 2.06, Au60 2.86, Au64 2.98, Au59 2.98", "C66": "O67 1.13, Au63 2.03"}, "bader_charges_e": {"Au63": 0.13, "Au64": -0.07, "W65": 1.59, "C66": 1.16, "sum over the atoms from the gas": 0.1}, "work_function_eV": 5.29, "dipole_e_Å": -0.03, "other_bonds_since_the_reactants": "Au59–W65 and Au60–W65 formed"}]}, "structures": {"about": "Positions in Å of the reacting groups and the atoms that hold them, with the vacuum along +z. The slab is periodic in its plane, so two bonded atoms may be printed a cell apart. The minima and saddles are r²SCAN+rVV10's.", "the path's start": "Au59 -2.91 1.69 13.11; Au60 -4.36 4.19 13.10; Au63 -0.01 1.68 13.11; Au64 -1.45 4.19 13.11; W65 -1.16 2.71 17.85; C66 0.02 1.54 19.04; O67 0.67 0.89 19.72; C68 -2.76 2.30 19.06; O69 -3.65 2.08 19.75; C70 -2.39 3.92 16.73; O71 -3.10 4.61 16.17; C72 -1.62 1.05 16.74; O73 -1.89 0.09 16.18; C74 0.49 3.14 16.71; O75 1.45 3.39 16.14; C76 -0.71 4.33 19.02; O77 -0.46 5.23 19.68", "saddle 1": "Au59 -2.94 1.66 13.10; Au60 -4.37 4.18 13.09; Au63 -0.03 1.71 13.21; Au64 -1.45 4.17 13.19; W65 -0.72 2.91 16.60; C66 0.24 1.26 15.71; O67 0.82 0.26 15.78; C68 -0.08 1.83 18.16; O69 0.25 1.28 19.11; C70 -1.35 3.99 18.18; O71 -1.67 4.54 19.13; C72 -2.49 1.87 16.54; O73 -3.47 1.29 16.54; C74 -1.71 4.57 15.72; O75 -2.30 5.56 15.80; C76 1.04 3.95 16.53; O77 2.03 4.54 16.52", "saddle 2": "Au59 -2.94 1.68 13.26; Au60 -4.40 4.21 13.05; Au63 0.00 1.68 13.16; Au64 -1.48 4.21 13.26; W65 -1.80 2.73 15.95; C66 0.38 1.45 15.16; O67 1.16 1.01 15.89; C68 -1.65 0.79 16.57; O69 -1.66 -0.27 17.00; C70 -2.24 3.00 17.84; O71 -2.50 3.17 18.95; C72 -3.81 2.28 15.79; O73 -4.92 2.11 15.99; C74 -2.41 4.69 15.79; O75 -2.83 5.74 15.98; C76 -0.03 3.57 16.54; O77 0.89 4.11 16.95", "the path's end": "Au59 -2.97 1.68 13.19; Au60 -4.48 4.26 13.13; Au63 0.03 1.65 13.16; Au64 -1.48 4.25 13.19; W65 -3.14 3.50 15.55; C66 0.42 1.43 15.13; O67 0.77 1.23 16.19; C68 -2.68 1.50 15.74; O69 -2.45 0.44 16.13; C70 -3.03 3.43 17.52; O71 -2.96 3.39 18.66; C72 -5.11 3.00 15.89; O73 -6.16 2.77 16.26; C74 -3.68 5.45 15.89; O75 -3.99 6.49 16.27; C76 -1.18 4.09 15.75; O77 -0.15 4.41 16.13"}, "notes_on_the_results": {"doubts": ["One of the potential's lowest adsorbed complexes reacted as DFT relaxed it, by this step or another, so there may be a way with no barrier, or a deeper well before the saddle."]}, "run_times": ["search for the step's paths with the learned potential PET-MAD and D3(BJ) (77 atoms): 4,136 s on 16 vCPUs (AMD EPYC).", "first guesses at the step's saddles with the learned potential PET-MAD and D3(BJ) (77 atoms): 426 s on 16 vCPUs (AMD EPYC).", "searches for saddles and their ends with a learned potential, and not DFT, 3 runs (77 atoms): 23 to 138 s each on one shared H100.", "turning groups about their bonds, with no energies: 2 s on 4 vCPUs (Intel Xeon).", "relaxations with a learned potential, and not DFT, 2 runs (77 atoms): 13 to 78 s each on one shared H100.", "checks of the proposed structures with the learned potential PET-MAD and D3(BJ), 2 runs (77 atoms): 15 to 74 s each on 8 vCPUs (AMD EPYC, Intel Xeon).", "r²SCAN+rVV10 relaxation in our DFT code, with the learned potential PET-MAD choosing the steps, 9 runs (64 to 77 atoms): 75 to 1,183 s each on 32 vCPUs (AMD EPYC, Intel Xeon).", "r²SCAN+rVV10 single point in our DFT code, with a search for lower electronic states, 16 runs (64 to 77 atoms): 437 to 996 s each on 32 vCPUs (AMD EPYC, Intel Xeon).", "r²SCAN+rVV10 relaxation of a molecule in our DFT code, with the learned potential PET-MAD choosing the steps, 2 runs (13 atoms): 105 to 215 s each on 8 vCPUs (AMD EPYC).", "r²SCAN+rVV10 single point of a molecule in our DFT code, with a search for lower electronic states (13 atoms): 50 s on 8 vCPUs (AMD EPYC).", "r²SCAN+rVV10 search for saddles and their ends in our DFT code, with the learned potential PET-MAD choosing the steps (77 atoms): 23,056 s on 32 vCPUs (AMD EPYC).", "search for the lowest product with the learned potential PET-MAD and D3(BJ) (77 atoms): 245 s on 16 vCPUs (Intel Xeon).", "rev-vdW-DF2 single point in our DFT code, with a search for lower electronic states, 2 runs (64 to 77 atoms): 206 to 285 s each on 32 vCPUs (AMD EPYC).", "RPBE single point in our DFT code, with a search for lower electronic states, 2 runs (64 to 77 atoms): 189 to 366 s each on 32 vCPUs (AMD EPYC).", "rev-vdW-DF2 single point of a molecule in our DFT code, with a search for lower electronic states (13 atoms): 41 s on 8 vCPUs (AMD EPYC).", "RPBE single point of a molecule in our DFT code, with a search for lower electronic states (13 atoms): 24 s on 8 vCPUs (AMD EPYC).", "rev-vdW-DF2 single points on 4 structures in our DFT code, with a search for lower electronic states (77 atoms): 1,863 s on 32 vCPUs (Intel Xeon).", "RPBE single points on 4 structures in our DFT code, with a search for lower electronic states (77 atoms): 1,000 s on 32 vCPUs (AMD EPYC).", "r²SCAN+rVV10 force constants by finite differences in our DFT code, 5 runs (64 to 77 atoms): 873 to 3,969 s each on 32 vCPUs (AMD EPYC, Intel Xeon).", "r²SCAN+rVV10 force constants by finite differences in our DFT code (13 atoms): 570 s on 8 vCPUs (AMD EPYC)."]}